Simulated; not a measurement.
{"formula": "KZn2Cl5", "space_group": "P2_1/m", "property": "electric field gradients and quadrupole couplings", "method": {"name": "r²SCAN+rVV10", "program": "dft", "known_error": "In our tests on 74 crystals, 83 quadrupole couplings of various elements lay typically 10% from the measured ones, and within 25% four times in five, though small ones can be far off."}, "notes": ["The gradients are for atoms at rest. Vzz is the tensor's principal value of largest size. A coupling is the size of eQVzz/h, for the isotope's tabulated quadrupole moment Q (Stone, IAEA, INDC(NDS)-0833, 2021). A site's number counts its element's sites in the structure's order.", "The remaining notes are on the crystal's structure and ground state.", "The gap of a halide in r²SCAN+rVV10 is typically 25 to 35% too narrow, by our tests."], "caution": "Some of these results are doubtful; see the notes after them.", "structure": {"cell": {"a": 6.206, "b": 10.357, "c": 7.252, "beta": 93.95}, "sites": [["K", "2e", 0.0001, 0.25, 0.1047], ["Zn", "4f", 0.4715, 0.0679, 0.6951], ["Cl", "2e", 0.679, 0.25, 0.7398], ["Cl", "4f", 0.2327, 0.0267, 0.8951], ["Cl", "4f", 0.29, 0.0828, 0.3999]], "relaxed_in": "r²SCAN+rVV10", "starting_structure": "a calculated one from the Alexandria database"}, "values": {"sites": {"K": {"Vzz_1e21_V_per_m2": -1.32, "asymmetry": 0.88, "isotope": "39K", "quadrupole_coupling_size_MHz": 1.92, "highest_NQR_line_MHz": 1.08}, "Zn": {"Vzz_1e21_V_per_m2": -5.41, "asymmetry": 0.53, "isotope": "67Zn", "quadrupole_coupling_size_MHz": 16.0, "highest_NQR_line_MHz": 4.57}, "Cl1": {"Vzz_1e21_V_per_m2": -10.5, "asymmetry": 0.75, "Vzz_axis": "at 89° to its shortest bond (to Zn)", "isotope": "35Cl", "quadrupole_coupling_size_MHz": 20.7, "highest_NQR_line_MHz": 11.3}, "Cl2": {"Vzz_1e21_V_per_m2": 12.5, "asymmetry": 0.3, "Vzz_axis": "towards a neighbouring Zn", "isotope": "35Cl", "quadrupole_coupling_size_MHz": 24.7, "highest_NQR_line_MHz": 12.5}, "Cl3": {"Vzz_1e21_V_per_m2": -10.8, "asymmetry": 0.27, "Vzz_axis": "at 89° to its shortest bond (to Zn)", "isotope": "35Cl", "quadrupole_coupling_size_MHz": 21.3, "highest_NQR_line_MHz": 10.8}}}, "ground_state": {"method": "r²SCAN+rVV10", "program": "dft", "energy_above_hull_meV_per_atom": 36, "magnetic_order": "none"}, "notes_on_the_results": {"notes": ["By Löwdin's projections, Cl1's p orbital along the axis of Vzz holds 1.98 electrons, and the two across it 1.84 each on average; Cl2's p orbital along the axis of Vzz holds 1.78 electrons, and the two across it 1.97 each on average; Cl3's p orbital along the axis of Vzz holds 1.98 electrons, and the two across it 1.85 each on average. These counts move charge from anions to cations, so they compare only between sites with like neighbours, and to about 0.03 electron. In our tests an imbalance of under 0.2 electron followed the gradient poorly.", "Where the asymmetry is near 1, Vzz's sign and axis say little."]}, "run_times": {"this_property": ["r²SCAN+rVV10 single point with electric field gradients (16 atoms, 90 k-points): 14 s on 16 vCPUs (Intel Xeon).", "r²SCAN+rVV10 single point (16 atoms, 90 k-points): 15 s on 16 vCPUs (AMD EPYC).", "Together these used 7.7 vCPU-minutes."]}}